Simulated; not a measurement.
{"formula": "Pt2Te3S", "space_group": "C2/m", "property": "plasma frequency and Fermi velocity", "method": {"name": "r²SCAN+rVV10", "program": "The DFT code and BoltzTraP2 26.3.1", "known_error": "In our tests on 28 metals, its plasma frequencies missed the measured ones by 13% in the median and were mostly too high, most of all in the magnets Fe and FeSn, at 1.7 and 2.6 times the measured."}, "notes": ["BoltzTraP2 interpolated the bands from 198 irreducible k-points. The sums over the Fermi surface are at 300 K, without spin–orbit coupling. The plasma frequency is Drude's, unscreened. All electrons are taken to have one mean free path λ, which isn't calculated. Correlations that make electrons heavier are left out."], "structure": {"cell": {"a": 16.14, "b": 3.861, "c": 13.281, "beta": 130.89}, "sites": [["Pt", "4i", 0.2406, 0, 0.1218], ["Pt", "4i", 0.2598, 0, 0.6356], ["Te", "4i", 0.1156, 0, 0.1879], ["Te", "4i", 0.3646, 0, 0.5425], ["Te", "4i", 0.3669, 0, 0.0577], ["S", "4i", 0.1666, 0, 0.723]], "relaxed_in": "r²SCAN+rVV10", "starting_structure": "a calculated one from the Alexandria database"}, "values": {"plasma_frequency_eV": 1.71, "rms_fermi_velocity_1e5_m_per_s": 3.79, "resistivity_times_mean_free_path_1e-16_ohm_m2": 67.3, "lowest_plasma_frequency_eV": 1.45, "highest_plasma_frequency_eV": 1.84, "resistivity_times_mean_free_path_along_best_axis_1e-16_ohm_m2": 60.4, "resistivity_times_mean_free_path_along_worst_axis_1e-16_ohm_m2": 85.3}, "ground_state": {"method": "r²SCAN+rVV10", "program": "dft", "energy_above_hull_meV_per_atom": 69, "magnetic_order": "none"}, "notes_on_the_results": {"notes": ["The plasma frequency is 1.84 eV along b, 1.81 at 6° from [10−1] and 1.45 at 8° from [101], with a root mean square of 1.71. On their own k-mesh, these sums have 0.20 states per eV and atom at the Fermi level.", "The resistivity times λ is 60.4 × 10⁻¹⁶ Ω m² along [10−1], 61.4 along b and 85.3 at 14° from [101], with a harmonic mean of 67.3.", "The remaining notes are on the crystal's structure and ground state.", "Spin–orbit coupling takes the ground state's density of states at the Fermi level from 0.20 to 0.25 per eV per atom."]}, "run_times": {"this_property": ["r²SCAN+rVV10 single point with band energies, 3 runs (12 atoms, 144 k-points): from 13 s (bands at 69 k-points) to 47 s (bands at 198 k-points) on 16 vCPUs, summing to 1.7 min.", "BoltzTraP2, band interpolation and Boltzmann transport, 2 runs (12 atoms, 5 bands): 2 s (69 irreducible k-points) and 2 s (198 irreducible k-points) on 4 vCPUs (AMD EPYC).", "Together these used 27 vCPU-minutes."]}}